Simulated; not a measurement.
{"step": "Ir(C2H4)2(Cp)* + O* → Ir(cyclo[CCHCHCHCH])(C2H4)2* + OH*", "covered_by": "O*, 14 in the cell, or 7.7 a nm²", "abbreviations": {"Cp": "cyclopentadienyl, C5H5"}, "face": "Ir(211)", "about": "Part of a network of reactions for the thermal atomic layer deposition of Ir on itself. The slab was cut from the crystal at rev-vdW-DF2's lattice (a = 3.859 Å), and is 8.5 Å thick, with its lowest 50% of atoms held. It has (111) terraces three atoms wide, between (100) steps. In rev-vdW-DF2's tests of this slab with Cl, CO and an adatom, a finer k-mesh than the energies' moved an energy of adsorption by up to 0.008 eV (0.4%), a wider cell (where the site was the same) by 0.009 eV (0.5%), and more held layers by 0.02 eV (1.2%), where the percentages are of those energies' mean size.", "method": "Plane-wave PAW DFT in our DFT code. rev-vdW-DF2 made the structures and vibrations, from starts that learned potentials proposed, and r²SCAN+rVV10, optB88-vdW and RPBE are single points on those structures. optB88-vdW is close kin to rev-vdW-DF2, so their agreement shows little. RPBE has no dispersion, so it binds large fragments too weakly, to the slab and to each other. A star marks what is adsorbed. Energies are electronic, with no zero-point energy unless they say so. PET-MAD ran with D3 dispersion. The slab is Ir120, with its lowest 60 atoms held, in a cell of 1.82 nm² by 27.5 Å, with a dipole correction. Its k-mesh is 2×2 shifted for structures and 2×2 shifted for energies, which are extrapolated from a Gaussian smearing of 0.2 eV. Each energy had a search for lower electronic states. rev-vdW-DF2's also tested for a magnet, and the other methods have spin only where it found one. In a bond or a structure the slab's atoms are marked (s) and the layer's (l), and z is from the slab's highest atom under the layer alone. Atoms count as bonded within 1.22 times the sum of their covalent radii plus 0.1 Å, and hollows of different stacking aren't told apart. Wavenumbers are with the slab held still, so by the reduced mass the stretch of a bond to one of its atoms is too low, by up to about half where that atom is much the lighter. The layer is held still too, so the stretch of a heavy atom's bond to one of its light atoms can be several times too low. The layer's copies are spectators, and whatever the equation names is added to them. Every structure has that same count, which stay whole on the slab but are arranged anew, and its energy is taken against the layer alone, as its own search arranged it, which needn't be the lowest way. What is added can squeeze the spectators into the rest of a small cell, which can cost more than on a wide face at this coverage. Only a metal atom that is added, bare or in a complex, may bond to spectators, and not if one of its ligands is their like. Any other bond to one counts as another species, and so as another step. Whether such a layer would form, or last at a process's temperature, isn't tested here. Each reactant and product is at its lowest found, in a cell of its own with the whole layer. But Ir(C2H4)2(Cp)* was sought by landing the free molecule, so a lower form may lie behind a barrier. A path may pass through such a form, and the values still count from the given one.", "the_layer_alone_in_rev-vdW-DF2": {"copies_by_their_bonds": {"O to 2 Ir": 10, "O to 3 Ir": 4}}, "search": "The learned potential PET-MAD began 18 scans and 40 guesses with the bonds half made, tried tops in 64 further arrangements of the spectators, and refined the lowest. A further search put DFT's top on the clean face among the spectators. DFT tried only the lowest few paths, and a lower one may exist. Moves between sites, of the spectators too, are taken to be faster than the step.", "known_errors": ["Against 15 barriers of small molecules on Ru, Rh, Ir and NiAl, derived from measurements (three are those of functionals that match molecular beams, one of them RPBE), the mean absolute error was 0.41 eV (46% of the mean size) in rev-vdW-DF2, 0.50 (55%) in r²SCAN+rVV10, 0.35 (39%) in optB88-vdW and 0.16 (18%) in RPBE. On average rev-vdW-DF2 put the 7 from the gas 0.56 eV (77%) too low, the 5 splittings on the surface 0.29 eV (31%) too low and the 3 recombinations 0.28 eV (22%) too high. In rev-vdW-DF2, 29 differences between them of over 0.2 eV (0.87 on average) were 58% off, and 86% had the right sign. So rev-vdW-DF2 missed our pass mark (0.2 eV and 25%, with differences under 50% off and 85% right in sign). RPBE met it. Trends between faces are barely tested. No measured case had a halogen, a precursor or a large ligand, or was on Mo or a silicide.", "In all 26 whole reactions that were checked against tabulated enthalpies (of metal halides, carbonyls and RuO₄), all four methods put the way from the gaseous precursor to the film too far uphill, by a mean 1.6 to 1.9 eV a molecule (47% to 57% of the mean size). Their spread doesn't show this error, and how it's shared among the steps is unknown.", "That check is of clean faces. Among spectators only two values were checked, water's binding among O on Ru and CO's barrier to burning among O on Rh (with 0.44 of a layer, against the measured 0.5), and the mean absolute error was 0.18 eV (20% of the mean size) in rev-vdW-DF2, 0.33 (37%) in r²SCAN+rVV10, 0.18 (21%) in optB88-vdW and 0.27 (30%) in RPBE. These are too few for a pass.", "A lower arrangement may exist. A fragment that is no step's reactant has seldom had such a start.", "Of 161 random states and tops on covered faces, a search twice as long from another seed found one lower by over 0.1 eV for 29 (18%), by 1.12 eV at most, and only a higher one for 25. It found one for 1 of the 2 that had none.", "In 14 random cases with no spin in the narrower cells, VASP's r²SCAN+rVV10 gave the saddles' heights over their two ends within 0.008 eV of this program's on average (1.0% of their mean size), and 0.04 eV at worst."], "outcome": "The top is a saddle that was converged on DFT's forces, with a negative curvature along its mode. DFT relaxations from its two sides gave the structures before and after it. Those could stop at 0.05 eV/Å, so either may be a shelf and no true minimum.", "top_above_the_reactants_eV": {"covered": {"rev-vdW-DF2": 1.15, "r²SCAN+rVV10": 1.12, "optB88-vdW": 1.23, "RPBE": 1.37, "range": "0.25 eV, 21% of their mean size (0.11 eV without RPBE)"}, "clean": {"rev-vdW-DF2": 2.03, "r²SCAN+rVV10": 2.16, "optB88-vdW": 2.05, "RPBE": 2.04}}, "rise_of_the_top_from_the_clean_face_eV": {"rev-vdW-DF2": 3.36, "r²SCAN+rVV10": 3.58, "optB88-vdW": 3.0, "RPBE": 2.89, "range": "0.69 eV, 22% of their mean size (0.58 eV without RPBE)", "signs": "agree"}, "rates": {"about": "By transition-state theory, at kT/h over the highest in free energy of the top and the two sides, with no tunnelling, diffusion or count of equivalent paths. Where two fragments meet, a constant is per site, and is to be multiplied by both coverages. The adsorbate's atoms vibrate harmonically on a rigid slab, with imaginary modes and those under 50 cm⁻¹ raised to that, which understates the entropy of what is loosely bound. They leave out the layer's own vibrations and the entropy of its arrangements. The products apart have no energy here, so no rise to them is counted.", "°C": [200, 300, 400], "forward": {"rev-vdW-DF2_zero_point_change_to_the_top_eV": -0.15, "rev-vdW-DF2_prefactor_over_the_top_at_300_°C_per_s": "4.7e+12", "log10_rate_constant_per_s": {"rev-vdW-DF2": [1.9, 3.8, 5.2], "r²SCAN+rVV10": [2.2, 4.1, 5.4], "optB88-vdW": [1.1, 3.2, 4.6], "RPBE": [-0.4, 1.9, 3.6], "range": [2.6, 2.2, 1.8], "range_without_RPBE": [1.1, 0.9, 0.8]}}}, "in_rev-vdW-DF2": {"apart": {"Ir(C2H4)2(Cp)*": "C to 1 Ir", "O*": "O to 3 Ir"}, "along_the_path": {"before": {"eV_against_the_top_on_the_structures_mesh": -0.22, "parting_C18–H19_Å": 1.12, "forming_H19–O24_Å": 1.76, "bonded": "C to 1 Ir; O to 2 Ir"}, "top": {"eV_against_the_top_on_the_structures_mesh": 0.0, "parting_C18–H19_Å": 1.37, "forming_H19–O24_Å": 1.25, "bonded": "C to 1 Ir; O to 2 Ir"}, "after": {"eV_against_the_top_on_the_structures_mesh": -0.51, "parting_C18–H19_Å": 2.29, "forming_H19–O24_Å": 1.0, "bonded": "C to 1 Ir; O to 2 Ir"}}, "at_the_top": {"bonds_to_the_slab_Å": {"C18–Ir(s)": [2.13], "O24–Ir(s)": [2.0, 2.01]}, "own_bonds_Å": {"Ir1–C2": 2.15, "Ir1–C5": 2.17, "C2–C5": 1.42, "Ir1–C8": 2.16, "Ir1–C11": 2.18, "C8–C11": 1.41, "Ir1–C14": 2.2, "Ir1–C16": 2.23, "C14–C16": 1.43, "Ir1–C18": 2.46, "C16–C18": 1.47, "C18–H19": 1.37, "Ir1–C20": 2.24, "C18–C20": 1.48, "Ir1–C22": 2.21, "C14–C22": 1.44, "C20–C22": 1.43, "H19–O24": 1.25}, "bader_charge_e": 0.05, "bader_charges_e": {"Ir1": 0.59, "C2": -0.07, "C5": -0.09, "C8": -0.11, "C11": -0.1, "C14": -0.07, "C16": -0.09, "C18": -0.26, "C20": -0.09, "C22": -0.04, "O24": -0.84}, "work_function_eV": {"the_layer_alone": 6.82, "with_it": 5.26}, "wavenumbers_cm-1": "1300i 28 43 52 70 82 96 134 146 189 201 217 252 297 331 345 393 396 404 473 490 506 525 558 605 710 724 796 801 807 810 830 859 909 913 925 937 960 968 986 995 998 1011 1035 1075 1088 1104 1174 1192 1199 1214 1227 1257 1329 1375 1379 1408 1433 1484 1490 3020 3025 3032 3046 3089 3098 3103 3119 3131 3133 3141 3155", "to_the_nearest_spectators_Å": ["H10–O(l) 2.27", "H6–O(l) 2.39", "H21–O(l) 2.62"], "structure_Å": "Ir1 0.00 0.00 3.45; C2 -0.93 0.92 5.16; H3 -1.05 0.21 5.97; H4 -0.39 1.83 5.44; C5 -1.85 0.95 4.08; H6 -2.00 1.87 3.51; H7 -2.69 0.26 4.04; C8 -1.04 -1.79 4.06; H9 -1.40 -1.70 5.09; H10 -1.81 -2.02 3.32; C11 0.29 -2.14 3.80; H12 1.01 -2.28 4.60; H13 0.54 -2.62 2.85; C14 1.18 1.83 3.12; H15 1.05 2.72 3.73; C16 0.48 1.54 1.91; H17 -0.32 2.15 1.49; C18 1.06 0.36 1.26; H19 0.11 -0.56 0.88; C20 1.92 -0.20 2.32; H21 2.47 -1.14 2.25; C22 2.09 0.74 3.38; H23 2.78 0.66 4.21; O24 -0.47 -1.55 0.38; Ir(s) 1.73 0.41 -0.77; Ir(s) -0.12 -1.37 -1.58; Ir(s) -2.43 -1.86 0.10; O(l) -2.20 -3.28 1.46; O(l) -2.75 2.26 1.27; O(l) 4.85 -1.71 1.31"}}, "notes": ["Ir(C2H4)2(Cp)* is bound differently on the clean face (Ir to 5 Ir; C to 1 Ir (×6); H to 1 Ir), so the two faces' values are of unlike states.", "Some of the clean face's values are from a cell of another width.", "The two faces' tops are bound in unlike ways, so their difference includes a change of path."], "doubts": ["Some of these results are doubtful; see the notes after them."], "notes_on_the_results": {"doubts": ["Ir(C2H4)2(Cp)* on the clean face has a ring that lies on the slab, and holds its Ir by only one carbon, so it's well on the way to splitting.", "In rev-vdW-DF2 1 of 5 starts of Ir(C2H4)2(Cp)* on the clean face didn't stay as they were. The lowest of those became Ir(CH2CH)(C2H4)(Cp)* + H*, 0.21 eV above the given state, which may be short-lived.", "On PET-MAD 14 of 112 starts of Ir(C2H4)2(Cp)* on the clean face broke up, so it may split as it lands. Its state is only the lowest that stayed whole."]}, "run_times": ["a search for a fragment's layers with the learned potential PET-MAD (158 atoms): 4,424 s on 16 vCPUs (AMD EPYC).", "anneals by molecular dynamics, and relaxations with a learned potential, and not DFT (134 atoms): 85 s on one shared H100.", "relaxations with a learned potential, and not DFT (134 atoms): 1 s on one shared H100.", "rev-vdW-DF2 relaxation of a slab in our DFT code, 4 runs (134 atoms): 183 to 268 s each on 16 vCPUs (AMD EPYC, Intel Xeon).", "rev-vdW-DF2 single point on a slab in our DFT code, with a search for lower electronic states, 4 runs (134 to 158 atoms): 111 to 970 s each on 16 vCPUs (AMD EPYC, Intel Xeon).", "a search for a fragment's poses with the learned potential PET-MAD (143 atoms): 3,011 s on 16 vCPUs (Intel Xeon).", "a search for a step's saddles with the learned potential PET-MAD, 3 runs (144 to 158 atoms): 1,660 to 4,646 s each on 16 vCPUs (AMD EPYC, Intel Xeon).", "a search for a fragment's poses among spectators with the learned potential PET-MAD (157 atoms): 1,896 s on 16 vCPUs (Intel Xeon).", "rev-vdW-DF2 search for a saddle and its ends in our DFT code, with the learned potential PET-MAD choosing the steps, 3 runs (158 atoms): 1,714 to 4,937 s each on 16 vCPUs (AMD EPYC, Intel Xeon).", "r²SCAN+rVV10 single point on a slab in our DFT code, with a search for lower electronic states, 2 runs (134 to 158 atoms): 550 to 823 s each on 16 vCPUs (Intel Xeon).", "optB88-vdW single point on a slab in our DFT code, with a search for lower electronic states, 2 runs (134 to 158 atoms): 118 to 332 s each on 16 vCPUs (AMD EPYC, Intel Xeon).", "RPBE single point on a slab in our DFT code, with a search for lower electronic states, 2 runs (134 to 158 atoms): 107 to 224 s each on 16 vCPUs (AMD EPYC, Intel Xeon).", "rev-vdW-DF2 force constants of an adsorbate by finite differences in our DFT code, 4 runs (158 atoms): 1,628 to 2,583 s each on 16 vCPUs (AMD EPYC, Intel Xeon)."]}